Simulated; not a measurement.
{"formula": "Li6AsS5I", "space_group": "Cc", "property": "orbital make-up of the electronic states", "method": {"name": "r²SCAN, with Löwdin's projections of the states", "program": "our DFT code", "known_error": "In our tests on 61 crystals, our DFT code and VASP agreed within 0.05 eV on a centre and 1 point on a share nine times in ten, but another choice of orbitals often changes a share by 10 to 60% of itself, and typically moves a centre by 0.1 eV, or by 0.3 for an early metal's d and 0.7 for a metal's p."}, "notes": ["Our DFT code projects the states on free atoms' orbitals, made orthogonal by Löwdin's method, and our own script averages over energy, so counts and shares are approximate.", "A shell's centre is the mean energy of the middle 80% of its filled states, over all its element's atoms, and its marks are the means around their 10% and 90% points. Its count includes its share of the bonds, so a formally empty shell has one too.", "Energies are from the valence-band top, and states are counted down to −17 eV. A shell may have gaps between its marks, so its centre is a mean and needn't be a level. Weight in a distant band can pull a mark far out, and the centre too.", "The shares of the highest filled and the lowest empty state are means over any states that are degenerate with them. Those within 0.3 eV can differ, since a flatter band nearby can outweigh that state.", "The rest of the states lies in shells that aren't named, such as most elements' outer s, or in no orbital, as between the atoms. Most metals' empty p shells aren't projected on, so their neighbours' counts and shares take in part of that weight.", "These states are calculated without spin–orbit coupling, which would split I 5p.", "The remaining notes are on the crystal's structure and ground state.", "The gap in r²SCAN is typically 20 to 30% too narrow, by our tests.", "With spin–orbit coupling a gap in r²SCAN is usually too narrow, so it needn't be nearer the real one than the gap without."], "caution": "The crystal's structure or ground state is in some doubt; see the notes after the results.", "structure": {"cell": {"a": 12.545, "b": 7.163, "c": 12.637, "beta": 108.96}, "sites": [["Li", "4a", 0, 0.0018, 0], ["Li", "4a", 0.0149, 0.4807, 0.4997], ["Li", "4a", 0.0173, 0.333, 0.2], ["Li", "4a", 0.1866, 0.249, 0.9214], ["Li", "4a", 0.2069, 0.01, 0.6928], ["Li", "4a", 0.2886, 0.4183, 0.1873], ["As", "4a", 0.2501, 0.2443, 0.4528], ["S", "4a", 0.067, 0.2352, 0.3941], ["S", "4a", 0.1232, 0.2519, 0.0802], ["S", "4a", 0.3036, 0.4925, 0.3855], ["S", "4a", 0.3125, 0.0025, 0.8926], ["S", "4a", 0.314, 0.2533, 0.6343], ["I", "4a", 0.0063, 0.2505, 0.6951]], "relaxed_in": "r²SCAN", "starting_structure": "a calculated one from the Materials Cloud three-dimensional crystals database, as copied in the data set Massive Atomic Diversity"}, "values": {"filled_shells": {"As 4s": {"electrons_per_atom": 1.4, "centre_eV": -12.56, "lower_mark_eV": -15.0, "upper_mark_eV": -8.0}, "As 4p": {"electrons_per_atom": 2.7, "centre_eV": null, "lower_mark_eV": null, "upper_mark_eV": -3.9}, "S 3p": {"electrons_per_atom": 5.0, "centre_eV": -1.39, "lower_mark_eV": null, "upper_mark_eV": -0.3}, "I 5p": {"electrons_per_atom": 5.6, "centre_eV": -1.14, "lower_mark_eV": -2.2, "upper_mark_eV": -0.3}}, "shares_within_0.3_eV_of_the_valence_band_top_percent": {"S 3p": 78, "I 5p": 19, "the rest": 2}, "shares_within_0.3_eV_of_the_conduction_band_bottom_percent": {"S 3p": 59, "As 4s": 28, "As 4p": 1, "the rest": 12}, "shares_of_the_highest_filled_state_percent": {"S 3p": 76, "I 5p": 22, "the rest": 2}, "shares_of_the_lowest_empty_state_percent": {"S 3p": 59, "As 4s": 29, "the rest": 11}}, "ground_state": {"method": "r²SCAN", "program": "our DFT code", "energy_above_hull_meV_per_atom": 0, "magnetic_order": "none"}, "notes_on_the_results": {"notes": ["Part of As 4p lies far down, among the s bands, which pull its lower mark down to −12.1 eV, and can pull its centre too, which comes out at −6.40 eV, so neither is given as a value.", "Part of S 3p lies far down, among the s bands, which pull its lower mark down to −4.2 eV, so that isn't given as a value.", "The remaining notes are on the crystal's structure and ground state.", "The competing phase LiI in space group P6_3mc has its ions in tetrahedra, and isn't the usual form, which is rock salt."]}, "run_times": {"this_property": ["Our DFT code, r²SCAN single point with density of states (26 atoms, 75 k-points, 500-point k-mesh for the density of states): 1.9 min on 16 vCPUs (AMD EPYC)."]}}